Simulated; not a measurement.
{"formula": "Mg2Si", "space_group": "Fm-3m", "property": "point defect", "of": {"defect": "Sc on Mg's site"}, "method": {"name": "HSE06 supercell at one k-point, with the atoms relaxed from where r²SCAN left them after a search in PBEsol, and corrected for its size, with r²SCAN's changes of energy in a larger supercell of 108 atoms", "program": "VASP 6.6.1, with our DFT code for the band gap and the permittivities, and pydefect 0.10.1 for the correction", "known_error": "Twenty donors' levels were 0.13 eV from measured ones on average, but the eight deeper than 0.1 eV were 0.3 off and the worst 1.2; those tests had no larger supercell and no relaxation in the hybrid."}, "notes": ["Charges from +1 to −1 were calculated, in a supercell of 48 atoms whose images lie 11.0 Å apart. There, at one mean-value k-point, away from Γ, VASP relaxed nine defect structures with PBEsol, and then, with r²SCAN, the best at each charge that the defect held. A relaxation stops, often at its first step in the second functional, once it is predicted to gain under 4 meV more in the first or 8 meV in the second, and that gain is counted. One that runs out of steps may have up to 50 meV left. The size correction (after Kumagai and Oba) uses a static permittivity of 19.7.", "Where Sc has a partly filled d or f shell, its levels are less sure, since its starting structures and spins are r²SCAN's, and a hybrid too can misplace such a shell.", "A DX centre isn't ruled out, since the search has missed that deep state of charge −1 in other such donors. Only the nearest neighbours are listed, so longer bonds may be left out.", "A shallow level's depth isn't the hybrid's own, since the model takes its mass and permittivity from the study in r²SCAN."], "caution": "The crystal's structure or ground state is in some doubt; see the notes after the results.", "values": {"host_band_gap_eV": 0.56, "stable_charges": [1, 0], "further_charges_may_be_stable": true, "transition_levels": [{"charges": "+1/0", "above_valence_band_eV": 0.56, "below_conduction_band_eV": 0.0, "kind": "shallow donor"}]}, "structure": {"cell": {"a": 6.338}, "sites": [["Mg", "8c", 0.25, 0.25, 0.25], ["Si", "4a", 0, 0, 0]], "relaxed_in": "r²SCAN", "starting_structure": "a measured one from the Crystallography Open Database"}, "ground_state": {"method": "r²SCAN", "program": "our DFT code", "energy_above_hull_meV_per_atom": 0, "magnetic_order": "none"}, "notes_on_the_results": {"notes": ["VASP then relaxed the perfect cell and three of the defect's structures in HSE06, on the same lattice. The perfect cell's atoms hardly moved. The valence-band top is the perfect cell's highest level, moved by r²SCAN's step from its k-point to the true top, and the gap of 0.6 eV is HSE06's by our DFT code.", "With r²SCAN, VASP also relaxed the states that are stable or nearly so in a larger supercell, of 108 atoms whose images lie 14.2 Å apart, and corrected them likewise. That changed their energies by −0.06 eV at +1 and +0.04 eV at 0. HSE06 wasn't run in that cell, and its energies at those charges are given the same changes.", "As the Fermi level rises through the gap, the defect's charge goes from +1 to 0. (+1/0) is shallow: no deeper state of its electron was found, and a hydrogen-like model with a calculated band mass of 0.28 free-electron masses binds it by under 0.01 eV. No negative state was found to be stable in the gap (though the crossing (+1/−1) lies only 0.19 eV inside the conduction band).", "Counting from the valence-band top, the study from r²SCAN's energies, in the same gap, has (+1/0) shallow, under 0.01 eV from the conduction-band bottom by a hydrogen-like model.", "At a charge of +1, it has 4 Si at 2.70 Å and 6 Mg at 3.21 Å, where Mg had 4 Si at 2.74 Å and 6 Mg at 3.17 Å.", "The defect's own relaxation in HSE06 gained 0.00 eV at +1, 0.00 eV at 0 and 0.00 eV at −1.", "The remaining notes are on the crystal's structure and ground state.", "In r²SCAN, a gap as narrow as this crystal's is often half the real one, or less."]}, "run_times": {"this_property": ["Our DFT code, r²SCAN single point (3 atoms, 5×5×5 k-mesh): 4 s on 4 vCPUs (AMD EPYC).", "Our DFT code, HSE06 single point with band energies (3 atoms, 6×6×6 k-mesh, bands at 1 k-point): 7 s on 16 vCPUs (AMD EPYC).", "Our DFT code, r²SCAN single point with band energies (3 atoms, 7×7×7 k-mesh, bands at 4 k-points): 4 s on 4 vCPUs (AMD EPYC).", "Our DFT code, r²SCAN DFPT Γ-point phonons, permittivity and Born charges with their ground state (3 atoms, 6×6×6 k-mesh, 9×9×9 k-mesh for the density and further k-points of its own for the field's response): 16 s on 4 vCPUs (AMD EPYC).", "pydefect, finite-size charge corrections, 12 runs: 2 to 3 s each on 4 vCPUs (AMD EPYC), summing to 33 s.", "Its runs, timed or not, include those on the perfect crystal, and the semilocal search for the defect's structures."]}}